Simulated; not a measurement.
{"formula": "SrNp2S5", "space_group": "P2_1/c", "property": "relaxed structure and formation energy", "method": {"name": "r²SCAN", "program": "dft", "known_error": "On compounds of Pa to Cm in our tests, with or without rVV10, it missed over 50 measured formation enthalpies by 0.07 to 0.08 eV per atom and 147 volumes by 2.2% on average."}, "notes": ["A learned potential took the relaxation's first steps, and DFT finished it. No distortion of lower symmetry was looked for, except any that an order of spins or orbitals brings, so the crystal may be unstable against one.", "The values with spin–orbit coupling rest on a further run, with no atom moved and the spins started along c. All the others leave it out. With Pa to Cm we haven't tested the coupling's effect on the formation energy against measurement, and it can differ much between functionals and between programs.", "The hull is built from a list of measured and predicted phases of these elements, in the same method. Most of those were relaxed by a learned potential and then loosely by DFT, which in a few left the potential's cell as it was.", "In our tests the cohesive energies of Th to Cm missed by up to 1 eV per atom.", "A label such as Np1 counts that element's sites, in the structure's order.", "Our list of phases has no other structure of this formula, so none was compared.", "A partly filled 5f shell has several states in r²SCAN, and a calculation can end in one that is up to 0.1 eV per atom above the lowest, with another gap and another ranking of the magnetic orders.", "The moments on neptunium are the spins alone, without the orbital moment, which opposes the spin and is usually as large or larger. The real moments on neptunium, and their order, may be quite different, or they may vanish.", "Neptunium has no stable isotope, so this crystal is radioactive.", "r²SCAN can choose the wrong magnetic order, or give one to a crystal that really has none."], "caution": "Some of these results are doubtful; see the notes after them.", "structure": {"cell": {"a": 8.293, "b": 7.475, "c": 11.793, "beta": 90.35}, "sites": [["Sr", "4e", 0.0068, 0.0482, 0.3291], ["Np", "4e", 0.2505, 0.5577, 0.4947], ["Np", "4e", 0.4996, 0.5121, 0.1762], ["S", "4e", 0.0352, 0.1797, 0.0786], ["S", "4e", 0.2662, 0.6883, 0.7136], ["S", "4e", 0.275, 0.1644, 0.8119], ["S", "4e", 0.2863, 0.547, 0.9984], ["S", "4e", 0.4628, 0.1599, 0.1024]], "relaxed_in": "r²SCAN", "before_relaxation": {"source": "a guess, made by putting other elements into another crystal's structure, and relaxing or resizing it with learned potentials", "space_group": "P2_1/c", "cell": {"a": 8.243, "b": 7.456, "c": 11.735, "beta": 90.38}, "sites": [["Sr", "4e", 0.0065, 0.0473, 0.33], ["Np", "4e", 0.252, 0.5572, 0.4952], ["Np", "4e", 0.4984, 0.5276, 0.1774], ["S", "4e", 0.0345, 0.1746, 0.0804], ["S", "4e", 0.2686, 0.6846, 0.7135], ["S", "4e", 0.2745, 0.1615, 0.8105], ["S", "4e", 0.2816, 0.5504, 0.9984], ["S", "4e", 0.4632, 0.165, 0.0977]]}}, "values": {"formation_energy_eV_per_atom": -2.049, "energy_above_hull_meV_per_atom": 0, "cohesive_energy_eV_per_atom": 5.21, "band_gap_eV": 0.52, "gap_is_direct": true, "least_direct_gap_eV": 0.52, "density_g_per_cm3": 6.56, "volume_Å3_per_atom": 22.85, "magnetic_order": "ferromagnetic", "kind_of_order_is_decided_in_this_method": true, "net_moment_μB_per_formula_unit": 6.0, "formation_energy_with_spin_orbit_eV_per_atom": -2.04, "band_gap_with_spin_orbit_eV": 0.53, "dimensions_of_bonding": 3, "is_polar": false, "nearest_neighbours_Å": {"Np–S": 2.68, "Sr–S": 2.98}, "neighbours": {"Sr": "9 S at 2.98 to 3.58 Å", "Np1": "7 S at 2.68 to 2.97 Å [1 more S at 3.82 Å]", "Np2": "8 S at 2.75 to 3.06 Å", "S1": "2 Np at 2.68 and 2.71 Å (104° apart) and 3 Sr (1 at 2.98, 1 at 3.12 and 1 at 3.58 Å)", "S2 and S3": "3 Np at 2.73 to 3.06 Å and 2 Sr at 3.04 to 3.27 Å", "S4": "3 Np (1 at 2.75, 1 at 2.76 and 1 at 2.97 Å) and 2 Sr at 3.13 and 3.18 Å", "S5": "4 Np at 2.71 to 2.85 Å"}, "lowest_mixture_of_other_formulas": [{"formula": "Np3S5", "space_group": "Pnma", "share_of_atoms": 0.5, "formation_energy_eV_per_atom": -2.105, "structure_is_from": "the Materials Project"}, {"formula": "NpS3", "space_group": "P2_1/m", "share_of_atoms": 0.25, "formation_energy_eV_per_atom": -1.451, "structure_is_by_analogy": true}, {"formula": "SrS", "space_group": "Fm-3m", "share_of_atoms": 0.25, "formation_energy_eV_per_atom": -2.464, "structure_is_from": "the Materials Project"}], "energy_above_that_mixture_meV_per_atom": -17}, "notes_on_the_results": {"notes": ["Through its 9 S, Sr shares faces with 3 Sr and 3 Np, edges with 4 Np, and corners with 2 Sr and 7 Np. Through its 7 S, Np1 shares a face with 1 Sr, edges with 4 Sr and 6 Np, and corners with 1 Sr and 2 Np. Through its 8 S, Np2 shares faces with 2 Sr and 2 Np, edges with 5 Np, and corners with 6 Sr and 2 Np.", "The formation energy is relative to fcc Sr (ferromagnetic in r²SCAN, unlike the real metal; the moments lower that metal by about 8 meV per Sr atom), α-Np and orthorhombic S₈.", "The relaxed crystal is itself among the listed phases, one built by analogy with a form of SrU₂S₅.", "The band gap is direct, at Γ. Both edges of the gap belong to the majority spin. r²SCAN puts the filled 5f levels of neptunium too high and the empty ones too low, so the real gap may be much wider than r²SCAN's.", "Spin–orbit coupling changes the gap by at most a third, and on average narrows the direct gaps by under a third of the least one, so the bands are taken not to be inverted by it. Its band edges weren't searched for again with spin–orbit coupling, so its gap with that may be too wide."]}, "run_times": {"relaxation_and_ground_state": ["The learned potential PET-OMat, first guess at the structure, which DFT may not use (32 atoms): 14 s on 4 vCPUs (AMD EPYC).", "r²SCAN single point, 59 runs (spin-polarised): from 96 s (32 atoms, 24 k-points, light settings) to 26 min (32 atoms, 64 k-points) on 16 vCPUs, summing to 4.2 h.", "r²SCAN single point (32 atoms, 18 k-points, light settings): 4.3 min on 4 vCPUs (Intel Xeon).", "r²SCAN single point (64 atoms, 32 k-points, spin-polarised): 38 min on 32 vCPUs (Intel Xeon).", "r²SCAN relaxation (32 atoms, 24 k-points, spin-polarised, 8 steps): 18 min on 16 vCPUs (Intel Xeon).", "r²SCAN single point, with its SCF unconverged (64 atoms, 32 k-points, spin-polarised): 28 min on 16 vCPUs (Intel Xeon).", "r²SCAN single point with band energies, 3 runs (32 atoms, spin-polarised): from 6.1 min (18 k-points, bands at 18 k-points) to 36 min (64 k-points, bands at 45 k-points) on 16 vCPUs (Intel Xeon), summing to 71 min.", "r²SCAN+SOC single point with band energies (32 atoms, 18 k-points, bands at 18 k-points): 80 min on 16 vCPUs (Intel Xeon).", "Together these used 141 vCPU-hours."]}}